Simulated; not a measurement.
{"formula": "La2ZnPdO6", "space_group": "P2_1/c", "property": "Seebeck coefficient against doping and temperature", "of": {"carriers": "electrons"}, "method": {"name": "Boltzmann equation at a constant relaxation time, on HSE06's bands with spin–orbit coupling, as our own script fitted them to its levels and r²SCAN's", "program": "The DFT code and BoltzTraP2 26.3.1", "known_error": "In our only tests with gaps over 1 eV in r²SCAN, on three oxides and TiCoSb, whose gaps reach 2.2 eV, it fell short of all 14 measured coefficients, typically by a third."}, "notes": ["BoltzTraP2 interpolated the bands from 149 k-points that symmetry leaves distinct, and misses further points near the edges by about 2 meV.", "Each mass is that of one parabolic band with as many electrons and the same conductivity or Seebeck coefficient.", "The values without an axis are for grains of all orientations side by side. In so low a symmetry the axes are the conductivity's principal ones, which are found anew at each doping and temperature.", "While one sign of carrier conducts, the coefficient depends on how the relaxation time changes with energy, and not on its length. The second set of values has scattering in proportion to the density of states, which in doped crystals missed measurements by more, nearly always falling short, and sometimes had the wrong sign.", "The highest power factor is sought among the dopings of 10¹⁷ to 10²¹ per cm³ that give the coefficient the carriers' own sign, and leave the Fermi level within 0.5 eV of the gap.", "Doping only moves the Fermi level in the static crystal's bands, which is crude at 10²¹ per cm³. Phonon drag and polarons are left out, and whether the crystal can be so doped or so heated isn't calculated.", "The remaining notes are on the crystal's structure and ground state.", "The gap of an oxide of Zn, Cd, In or tetravalent Sn in r²SCAN is often half the real one."], "structure": {"cell": {"a": 5.583, "b": 5.652, "c": 9.673, "beta": 125.22}, "sites": [["La", "4e", 0.2594, 0.0451, 0.7496], ["Zn", "2a", 0, 0, 0], ["Pd", "2d", 0.5, 0, 0.5], ["O", "4e", 0.169, 0.0186, 0.253], ["O", "4e", 0.2573, 0.7064, 0.0448], ["O", "4e", 0.3409, 0.213, 0.0456]], "relaxed_in": "r²SCAN", "starting_structure": "a calculated one from the Alexandria database"}, "values": {"net_doping_per_cm3": [1e+18, 1e+19, 1e+20, 1e+21], "seebeck_coefficient_microvolt_per_K": {"300 K": [-600, -402, -213, -69], "600 K": [-692, -494, -298, -122], "900 K": [-740, -541, -344, -156]}, "seebeck_coefficient_with_scattering_by_density_of_states_microvolt_per_K": {"300 K": [-531, -336, -162, -42], "600 K": [-635, -437, -245, -80], "900 K": [-686, -488, -292, -110]}, "seebeck_coefficient_by_axis_microvolt_per_K": {"best conducting": {"300 K": [-600, -402, -214, -70], "600 K": [-692, -494, -298, -122], "900 K": [-740, -542, -345, -156]}, "second": {"300 K": [-603, -406, -215, -69], "600 K": [-693, -495, -300, -124], "900 K": [-742, -543, -346, -158]}, "third": {"300 K": [-596, -399, -211, -68], "600 K": [-689, -491, -296, -120], "900 K": [-736, -538, -341, -152]}}, "conductivity_over_relaxation_time_1e18_per_ohm_m_s": {"300 K": [0.025, 0.25, 2.5, 23], "600 K": [0.024, 0.24, 2.3, 22], "900 K": [0.022, 0.22, 2.2, 20]}, "conductivity_over_relaxation_time_by_axis_1e18_per_ohm_m_s": {"best conducting": {"300 K": [0.027, 0.27, 2.7, 25], "600 K": [0.026, 0.26, 2.6, 24], "900 K": [0.024, 0.24, 2.4, 22]}, "second": {"300 K": [0.025, 0.25, 2.5, 23], "600 K": [0.024, 0.24, 2.4, 23], "900 K": [0.022, 0.22, 2.2, 21]}, "third": {"300 K": [0.023, 0.23, 2.2, 21], "600 K": [0.021, 0.21, 2.1, 19], "900 K": [0.019, 0.19, 1.9, 18]}}, "fermi_level_above_the_conduction_band_bottom_eV": {"300 K": [-0.11, -0.05, 0.02, 0.15], "600 K": [-0.28, -0.16, -0.04, 0.14], "900 K": [-0.48, -0.3, -0.11, 0.11]}, "conductivity_mass_in_electron_masses": {"300 K": [1.1, 1.1, 1.1, 1.2], "600 K": [1.2, 1.2, 1.2, 1.3], "900 K": [1.3, 1.3, 1.3, 1.4]}, "seebeck_mass_in_electron_masses": {"300 K": [2.3, 2.3, 2.3, 2.4], "600 K": [2.3, 2.3, 2.3, 2.3], "900 K": [2.2, 2.2, 2.2, 2.1]}, "highest_power_factor_over_relaxation_time_1e10_W_per_m_K2_s": {"300 K": 13, "600 K": 34, "900 K": 50}, "doping_at_that_power_factor_per_cm3": {"300 K": 3e+20, "600 K": 7e+20, "900 K": 9e+20}, "seebeck_coefficient_at_that_power_factor_microvolt_per_K": {"300 K": -131, "600 K": -145, "900 K": -168}, "gap_of_these_bands_eV": 2.9}, "ground_state": {"method": "r²SCAN", "program": "dft", "energy_above_hull_meV_per_atom": 0, "magnetic_order": "none"}, "notes_on_the_results": {"notes": ["The bands are r²SCAN's, corrected by a fit to HSE06's own levels at 50 k-points. Near the edges the fit misses a point that is left out of it by about 13 meV, on average.", "The bands have a gap of 2.90 eV, against a gap of 1.65 eV in r²SCAN with spin–orbit coupling. HSE06 places f bands only roughly, so these results would be unreliable if the narrow f bands of La lay near a band edge, which this calculation doesn't tell.", "Within 0.3 eV of their bottom, the conduction bands have minima at Γ (one valley) and at the zone-boundary point k = (0.5, 0.5, −0.5) (one valley, shared by 2 bands, 0.01 eV higher). Here k is in the reciprocal axes of the conventional cell. Near the valence band's top the fit misses one of HSE06's own levels by 55 meV. Valleys with a barrier of under 15 meV between them count as one."]}, "run_times": {"this_property": ["r²SCAN+SOC single point with band energies, 5 runs (20 atoms, 36 k-points): from 16 s (bands at 8 k-points) to 49 s (bands at 78 k-points) on 16 vCPUs (AMD EPYC), summing to 2.7 min.", "Gaussian-process model of a hybrid's correction to the bands, 4 runs: 2 s each on 4 vCPUs (AMD EPYC), summing to 8 s.", "HSE06+SOC single point with band energies, 4 runs (20 atoms, 18 k-points, light settings): from 81 s (bands at 9 k-points) to 97 s (bands at 12 k-points) on 32 vCPUs (AMD EPYC), summing to 6.0 min.", "BoltzTraP2, band interpolation and Boltzmann transport (20 atoms, 17 bands, 149 irreducible k-points): 6 s on 4 vCPUs (AMD EPYC).", "BoltzTraP2, band interpolation and search for valleys (20 atoms, 17 bands, 149 irreducible k-points): 2 s on 4 vCPUs (AMD EPYC).", "Together these used 4.0 vCPU-hours."]}}